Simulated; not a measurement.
{"reaction": "[Ca(SO₄)(H₂O)₇] ⇌ [Ca(SO₄)(OH)(H₂O)₅]⁻ + H₂O + H⁺", "what": "Loss of a proton from Ca(II) with 1 × sulfate, at a net charge of 0", "ligand": {"name": "sulfate", "as_a_neutral_molecule": "H₂SO₄", "SMILES_without_its_movable_protons,_and_with_its_donors_numbered": "[O-:1]S([O-:2])(=[O:3])=[O:4]"}, "about": "An equilibrium in water at 25 °C and infinite dilution, of the sort that decides what wet etches, cleans and polishes dissolve and keep in solution. A complex here has one central atom, and is given in its lowest form found, with whatever number of bound waters that has. Ions and ligands are crossed to fill series, so many of these species would really precipitate, polymerise or react further, or form too slowly to be seen, and none of that is considered.", "series": ["Loss of a proton from M(II) with 1 × sulfate, at a net charge of 0", "Loss of a proton from Ca(II) with 1 × L, at a net charge of 0", "Loss of a proton from Ca(II) with n × sulfate, at a net charge of +2 − 2n", "Loss of a proton from Ca(II) with 1 × sulfate, at a net charge of q"], "method": {"solvent": "There are two models of the water, both inside a continuum. The fuller one gives each solute 12 explicit outer waters, beyond any that are bound to its centre. The other has no outer waters. The continuum has no hydrogen bonds, and hydrates small or highly charged ions too weakly, so without outer waters a reaction that neutralises charge is often too favourable by many powers of ten.", "structures": "The learned potential OrbMol-v2, with a cheap continuum and corrections from DFT, searched the number of bound waters, the donors, the protons' places, the shape and the conformation. The lowest forms were then relaxed in B3LYP-D4 by PySCF, in C-PCM water with SMD's radii, with def2-SVP on H to F, def2-TZVP on heavier atoms (less the main groups' f functions), and diffuse functions on N, chalcogens and halogens. They were ranked by their free energy in ωB97M-V, the main method, less 8 kJ/mol for each bound water, which is our estimate of its gain from outer waters. The lowest was given outer waters, as were any close second and any likely form with one or two more bound waters, which may last only among outer ones. The lowest of those was then taken, by that method and the potential's vibrations, or by DFT's own where those were in doubt. It's used in every method. The model with no outer waters uses the form from which that cluster was begun, which needn't be its own lowest. Except under its clusters, a species is described below as it is with no outer waters.", "outer_waters": "The learned potential searched about 250 arrangements of the outer waters on that form, and B3LYP-D4 relaxed the whole of the likeliest cluster in which the solute keeps its protons and ligands. Its vibrations are from one-sided differences of DFT's forces, less the potential's estimate of their anharmonic error. A solute X has the chemical potential of X(H₂O)₁₂, less that of (H₂O)₁₂ at a twelfth of the liquid's concentration. One minimum so stands for the liquid's many arrangements. Bound waters may come off as it relaxes, which leaves more than 12 outer ones, and those further ones are subtracted at water's own chemical potential. The solute's conformation isn't searched again among the waters, so it may keep an inner hydrogen bond that they would really open. A free ligand, or an ion with only water's ligands, usually has the mean of two or three independent searches. Any CCSD(T) value with outer waters is ωB97M-V's, plus what CCSD(T) changes in the reaction without them, in which each proton is for this counted as H₃O⁺ less H₂O. There is none if a species has another form among the waters.", "free_energies": "All methods share the terms for nuclear motion: a rigid rotor with B3LYP-D4's unscaled harmonic vibrations, from differences of its forces, with Grimme's free-rotor entropy for modes under about 100 cm⁻¹. Small imaginary wavenumbers, which waters' nearly free turns often give, count as real. The terms include the spin's multiplicity and the symmetry number, which for a complex and its clusters is that of its donors on the nearest ideal polyhedron, halved if it's chiral and its ligand isn't. A linear complex has the whole molecule's, if that is larger. Other forms, conformers and orbital degeneracy aren't counted. Solutes are at 1 mol/L, and water is the pure liquid.", "energies": "Final energies are single points by PySCF, in the def2-TZVPD basis with density fitting, in SMD's continuum of water at 25 °C, with SMD18's radii for Br and I and at least 2 Å for each metal. Elements past Kr have def2's scalar-relativistic core potentials, and there is no other relativity, no spin–orbit coupling and no counterpoise correction. The second continuum is C-PCM, with 1.2 times the van der Waals radii (1.32 Å for H, and at least 2.4 Å for metals) and no surface tensions. The values in a vacuum are on the same structures. There most ions with two or more negative charges don't bind their last electrons, which only the basis holds in.", "water": "With outer waters, a water molecule's chemical potential is the step from (H₂O)₁₂ to (H₂O)₁₃, by the means of about 16 searches of each. Without them, it's that of one molecule in the continuum, at 55.34 mol/L.", "protons": "With outer waters, the proton's chemical potential is calculated, as the step from (H₂O)₁₂ to H⁺(H₂O)₁₂. Without them it isn't calculated: its hydration free energy is −1112.5 kJ/mol, which Tissandier and colleagues derived from measurements (as given by Kelly, Cramer and Truhlar, J. Phys. Chem. B 111, 408).", "properties": "Charges, spins and Wiberg's bond orders are of ωB97M-V's orbitals in SMD, in intrinsic atomic orbitals that are built on the free atoms' Hartree–Fock orbitals. The frontier levels are that calculation's too, where the lowest empty one is often a diffuse state, and the dipole is about the centre of mass.", "tests": "Of 464 species that were searched again with twice the starts, 13 came out over 14 kJ/mol lower with outer waters, which is 2.5 powers of ten in a constant, and 13 as much higher. The largest fall was 25 kJ/mol. Of 925 searches of outer waters on ions that had several, 1 ended over 25 kJ/mol above their middle one, or the lower of two. Such a stray is left out, but wouldn't be noticed in a complex with a ligand, which nearly always has only one. In 189 reactions with no outer waters, ωB97M-V/def2-QZVPPD was 2.9 kJ/mol from the main method on average (4.2% of their free energies' mean size). In 189 reactions with no outer waters, ωB97M-V by Psi4 was 0.9 kJ/mol from the main method on average (1.3% of their free energies' mean size).", "runs": "The runs below include those on rival forms, whose warnings needn't apply to the forms that are used."}, "results": [{"model": "with 12 outer waters", "equation": "[Ca(SO₄)(H₂O)₇] ⇌ [Ca(SO₄)(OH)(H₂O)₅]⁻ + H₂O + H⁺", "known_error": "Against 183 pKa values of complexes and oxoacids that were measured, or follow from measured constants, ωB97M-V's values with 12 outer waters were 1.6 powers of ten off on average (26% of their mean size), with a mean error of −0.3. The other methods' average misses were: PBE0-D3(BJ) 2.2, r²SCAN-D4 2.6, CCSD(T) 2.1 (on 81). Between like-charged cases that differ only in the ion or the ligand, the 1548 changes were off by 55% of their measured mean size, and 90% of the 1221 of a power of ten or more had the right sign. Within one oxidation state, the 563 changes were off by 80% of their measured mean size, and 85% of the 362 of a power of ten or more had the right sign. The check of ωB97M-V, whose marks were 2 powers of ten, 50% and 85%, was missed. For the 50 with this case's charges, the mean error was −1.0, with a standard deviation of 2.2. For the 6 with this ion, the mean error was −1.4, with a standard deviation of 2.6. Too few have this ligand to give an error for those.", "scatter": "Independent searches of one solute's outer waters scatter by about 6 kJ/mol, which here is a standard deviation of about 1.4 in the value.", "pKa": {"ωB97M-V": 13.8, "PBE0-D3(BJ)": 11.7, "r²SCAN-D4": 11.4}, "agreement": "The 3 methods agree in sign, and span 2.4, or 17% of ωB97M-V's value. They share the structures and the model of the water, whose errors aren't in that spread."}, {"model": "with no outer waters", "equation": "[Ca(SO₄)(H₂O)₇] ⇌ [Ca(SO₄)(OH)(H₂O)₅]⁻ + H₂O + H⁺", "known_error": "Against 184 pKa values of complexes and oxoacids that were measured, or follow from measured constants, ωB97M-V's values with no outer waters were 3.7 powers of ten off on average (61% of their mean size), with a mean error of −1.6. The other methods' average misses were: PBE0-D3(BJ) 3.7, r²SCAN-D4 3.6, LC-ωPBE-D3(BJ) 3.8, CCSD(T) 4.3 (on 98). Between like-charged cases that differ only in the ion or the ligand, the 1583 changes were off by 91% of their measured mean size, and 87% of the 1256 of a power of ten or more had the right sign. Within one oxidation state, the 564 changes were off by 118% of their measured mean size, and 85% of the 363 of a power of ten or more had the right sign. The check of ωB97M-V, whose marks were 2 powers of ten, 50% and 85%, was missed. For the 51 with this case's charges, the mean error was −1.4, with a standard deviation of 3.9. For the 6 with this ion, the mean error was −0.5, with a standard deviation of 2.7. Too few have this ligand to give an error for those.", "pKa": {"ωB97M-V": 14.6, "PBE0-D3(BJ)": 15.1, "r²SCAN-D4": 14.8, "LC-ωPBE-D3(BJ)": 15.8}, "agreement": "The 4 methods agree in sign, and span 1.2, or 8% of ωB97M-V's value. They share the structures and the model of the water, whose errors aren't in that spread.", "in_another_continuum": {"ωB97M-V in C-PCM": 14.5}}], "free_energy's_parts_kJ_per_mol": {"ωB97M-V energy in a vacuum": 1405.0, "ωB97M-V SMD solvation": -131.1, "the protons' cited hydration": -1112.5, "B3LYP-D4 nuclear motion, with spin and symmetry": -78.3, "total with no outer waters": 83.2, "ωB97M-V change to the model with outer waters": -4.3, "total with 12 outer waters": 78.8}, "species": [{"species": "[Ca(SO₄)(H₂O)₇]", "spin": "singlet", "coordination_number": 8, "shape": "square antiprismatic", "bonds_to_the_centre": [{"donor": "sulfuryl O of SO₄", "B3LYP-D4_lengths_Å": [2.436], "ωB97M-V_bond_orders": [0.07]}, {"donor": "H₂O", "B3LYP-D4_lengths_Å": [2.449, 2.45, 2.469, 2.497, 2.502, 2.523, 2.529], "ωB97M-V_bond_orders": [0.06, 0.06, 0.05, 0.05, 0.05, 0.05, 0.05]}], "ωB97M-V_charges_e": {"Ca": 1.75, "SO₄": -1.74, "H₂O, on average": -0.0}, "most_positive_proton": {"on": "O", "ωB97M-V_charge_e": 0.424, "B3LYP-D4_bond_length_Å": 0.97}, "ωB97M-V_levels_eV": {"highest filled": -9.806, "lowest empty": 0.448}, "ωB97M-V_dipole_D": 27.39, "ωB97M-V_SMD_solvation_energy_kJ_per_mol": -324.3, "B3LYP-D4_zero_point_energy_kJ_per_mol": 488.1, "symmetry_number": 1, "searched": {"relaxations by the learned potential": 660, "constitutions ranked by DFT": 67, "forms that DFT began to relax": 11}, "other_forms": [{"form": "[Ca(SO₄)(H₂O)₅]", "spin": "singlet", "shape": "pentagonal bipyramidal", "donors": {"sulfuryl O of SO₄": 2, "H₂O": 5}, "free_energy_above_it_with_no_outer_waters_kJ_per_mol": {"ωB97M-V": -12.7, "PBE0-D3(BJ)": -14.5, "r²SCAN-D4": -7.9, "LC-ωPBE-D3(BJ)": -20.5}}, {"form": "[Ca(SO₄)(H₂O)₆]", "spin": "singlet", "shape": "capped trigonal prismatic", "donors": {"sulfuryl O of SO₄": 1, "H₂O": 6}, "free_energy_above_it_with_no_outer_waters_kJ_per_mol": {"ωB97M-V": -5.0, "PBE0-D3(BJ)": -8.3, "r²SCAN-D4": -3.8, "LC-ωPBE-D3(BJ)": -10.0}}], "B3LYP-D4_harmonic_wavenumbers_cm⁻¹": "38 48 65 75 81 101 104 107 111 117 119 131 132 138 146 149 153 169 172 183 193 200 207 211 218 228 234 238 259 265 278 313 328 351 363 390 396 407 426 434 450 469 485 514 575 583 602 704 749 794 949 1011 1040 1120 1564 1575 1576 1578 1584 1597 1624 3394 3452 3501 3703 3768 3770 3772 3818 3820 3821 3828 3846 3847 3849", "B3LYP-D4_atoms_Å": "Ca 0.000 0.000 0.000; O 1.890 -1.379 0.679; S 1.752 -2.591 1.552; O 0.891 -2.210 2.721; O 1.062 -3.649 0.764; O 3.072 -3.043 2.012; O -0.646 2.361 0.111; O -2.299 0.078 -0.896; O -0.095 -2.159 -1.251; O 0.374 0.524 2.445; O -1.433 -1.439 1.461; O 0.351 0.609 -2.346; O 2.180 1.267 0.091; H 2.703 0.491 0.363; H -1.911 -2.149 1.007; H 0.844 1.408 -2.587; H 1.111 1.132 2.609; H -1.583 2.605 0.167; H -0.963 -2.493 -1.520; H -3.056 0.006 -0.294; H -0.782 -1.894 2.044; H 0.658 -0.073 -2.963; H 0.685 -0.351 2.770; H 2.604 1.591 -0.718; H 0.263 -2.828 -0.618; H -0.189 2.972 0.708; H -2.553 0.756 -1.540", "forms_compared_with_outer_waters": {"about": "Each is from its own search, and as DFT left it. Their free energies are by ωB97M-V and B3LYP-D4's vibrations, since the learned potential's were in doubt here.", "forms": [{"form": "[Ca(SO₄)(H₂O)₇]", "spin": "singlet", "shape": "square antiprismatic", "donors": {"sulfuryl O of SO₄": 1, "H₂O": 7}, "free_energy_kJ_per_mol": 0}, {"form": "[Ca(SO₄)(H₂O)₅]", "spin": "singlet", "shape": "capped trigonal prismatic", "donors": {"sulfuryl O of SO₄": 2, "H₂O": 5}, "free_energy_kJ_per_mol": 10}]}, "its_clusters_with_outer_waters": [{"hydrogen_bonds_given_to_the_outer_waters": 10, "hydrogen_bonds_taken_from_them": 7, "ωB97M-V_charge_on_them_e": 0.15, "B3LYP-D4_bonds_to_the_centre_Å": {"sulfuryl O of SO₄": [2.451], "H₂O": [2.414, 2.485, 2.499, 2.507, 2.52, 2.554, 2.572]}, "ωB97M-V_chemical_potential_less_that_with_no_outer_waters_kJ_per_mol": -8.4}], "the_first_cluster's_B3LYP-D4_atoms_Å": "Ca 0.000 0.000 0.000; O 1.281 -1.900 0.868; S 0.897 -3.262 1.323; O 0.052 -3.145 2.551; O 0.102 -3.932 0.252; O 2.110 -4.055 1.626; O -0.205 2.546 -0.039; O -2.355 0.537 -0.672; O -0.310 -1.903 -1.567; O 0.408 0.681 2.280; O -1.691 -1.251 1.480; O 0.473 0.689 -2.378; O 2.382 0.716 -0.244; H 3.139 0.180 0.120; H -2.222 -1.923 0.993; H 0.182 1.578 -2.673; H 0.522 1.584 2.646; H -0.868 2.872 0.614; H -1.245 -1.959 -1.865; H -2.886 0.793 0.109; H -1.156 -1.804 2.091; H 0.105 0.062 -3.018; H 0.560 0.057 3.026; H 2.525 0.766 -1.202; H -0.160 -2.717 -1.036; H 0.648 2.941 0.249; H -2.600 1.158 -1.397; O 0.660 3.343 3.116; H -0.239 3.495 2.756; H 1.266 3.488 2.361; O -3.187 -0.265 -4.412; H -3.066 0.600 -3.955; H -2.417 -0.352 -4.994; O 4.418 -3.336 0.399; H 3.564 -3.622 0.812; H 4.331 -3.561 -0.539; O -1.924 3.304 1.955; H -2.451 2.473 2.052; H -2.567 4.013 1.809; O 4.429 -0.645 0.827; H 4.448 -1.619 0.635; H 5.294 -0.313 0.544; O 0.843 -1.185 4.266; H 0.567 -1.957 3.712; H 0.195 -1.146 4.985; O -3.047 -1.747 -2.060; H -3.134 -1.363 -2.963; H -2.936 -0.955 -1.484; O -2.711 -3.498 0.167; H -2.868 -3.110 -0.715; H -1.766 -3.763 0.165; O -3.234 0.907 1.981; H -4.088 0.710 2.394; H -2.709 0.068 2.005; O -2.954 2.046 -2.896; H -3.711 2.651 -2.890; H -2.145 2.617 -2.907; O 2.339 3.237 0.824; H 2.862 3.865 0.303; H 2.522 2.343 0.442; O -0.564 3.243 -2.600; H -0.193 4.100 -2.856; H -0.448 3.157 -1.615"}, {"species": "[Ca(SO₄)(OH)(H₂O)₅]⁻", "spin": "singlet", "coordination_number": 7, "shape": "distorted pentagonal bipyramidal", "opposite_each_other": ["H₂O and H₂O", "H₂O and sulfuryl O of SO₄"], "bonds_to_the_centre": [{"donor": "sulfuryl O of SO₄", "B3LYP-D4_lengths_Å": [2.347], "ωB97M-V_bond_orders": [0.08]}, {"donor": "H₂O", "B3LYP-D4_lengths_Å": [2.4, 2.405, 2.427, 2.521, 2.521], "ωB97M-V_bond_orders": [0.07, 0.06, 0.06, 0.04, 0.05]}, {"donor": "OH", "B3LYP-D4_lengths_Å": [2.417], "ωB97M-V_bond_orders": [0.05]}], "ωB97M-V_charges_e": {"Ca": 1.77, "SO₄": -1.77, "H₂O, on average": -0.05, "OH": -0.73}, "most_positive_proton": {"on": "O", "ωB97M-V_charge_e": 0.428, "B3LYP-D4_bond_length_Å": 0.97}, "ωB97M-V_levels_eV": {"highest filled": -9.685, "lowest empty": 0.537}, "ωB97M-V_dipole_D": 20.74, "ωB97M-V_SMD_solvation_energy_kJ_per_mol": -424.6, "B3LYP-D4_zero_point_energy_kJ_per_mol": 390.4, "symmetry_number": 1, "searched": {"relaxations by the learned potential": 220, "constitutions ranked by DFT": 25, "forms that DFT began to relax": 9}, "other_forms": [{"form": "[Ca(SO₄)(OH)(H₂O)₆]⁻", "spin": "singlet", "shape": "dodecahedral", "donors": {"sulfuryl O of SO₄": 1, "H₂O": 6, "OH": 1}, "free_energy_above_it_with_no_outer_waters_kJ_per_mol": {"ωB97M-V": 7.0, "PBE0-D3(BJ)": 12.0, "r²SCAN-D4": 5.8, "LC-ωPBE-D3(BJ)": 12.5}}, {"form": "[Ca(SO₄)(OH)(H₂O)₄]⁻", "spin": "singlet", "shape": "pentagonal bipyramidal", "donors": {"sulfuryl O of SO₄": 2, "H₂O": 4, "OH": 1}, "free_energy_above_it_with_no_outer_waters_kJ_per_mol": {"ωB97M-V": -4.6, "PBE0-D3(BJ)": 2.7, "r²SCAN-D4": 3.2, "LC-ωPBE-D3(BJ)": -4.5}}], "B3LYP-D4_harmonic_wavenumbers_cm⁻¹": "32 34 47 63 65 79 81 90 117 120 126 145 151 162 173 201 210 233 238 254 272 281 292 299 314 332 336 347 364 376 426 440 499 507 515 540 581 584 605 810 846 952 960 980 1013 1027 1110 1561 1573 1580 1591 1595 2917 3006 3246 3266 3767 3817 3818 3819 3821 3822 3845", "B3LYP-D4_atoms_Å": "Ca 0.000 0.000 0.000; O -1.259 -1.070 -1.666; S -1.599 -0.637 -3.063; O -2.387 0.628 -2.980; O -2.375 -1.685 -3.743; O -0.321 -0.375 -3.791; O -1.378 1.831 -0.799; O 1.889 -0.501 1.422; O 1.248 1.951 0.996; O 0.182 -2.349 0.897; O -1.570 0.119 1.817; O 1.476 0.182 -1.884; H -1.815 1.527 -1.639; H -0.979 2.690 -1.002; H 2.771 -0.719 1.086; H 0.878 2.420 1.759; H 1.699 1.124 1.362; H 0.958 -1.847 1.305; H -0.374 -2.641 1.635; H -1.456 -0.355 2.655; H -2.040 0.937 2.046; H 2.015 0.964 -2.070; H 0.919 0.026 -2.695", "forms_compared_with_outer_waters": {"about": "Each is from its own search, and as DFT left it. Their free energies are by ωB97M-V and the learned potential's vibrations, and are unsure by about 10 kJ/mol. ", "forms": [{"form": "[Ca(SO₄)(OH)(H₂O)₅]⁻", "spin": "singlet", "shape": "capped trigonal prismatic", "donors": {"sulfuryl O of SO₄": 1, "H₂O": 5, "OH": 1}, "free_energy_kJ_per_mol": 0}, {"form": "[Ca(SO₄)(OH)(H₂O)₅]⁻", "spin": "singlet", "shape": "pentagonal bipyramidal", "donors": {"sulfuryl O of SO₄": 1, "H₂O": 5, "OH": 1}, "free_energy_kJ_per_mol": 14}]}, "its_clusters_with_outer_waters": [{"hydrogen_bonds_given_to_the_outer_waters": 7, "hydrogen_bonds_taken_from_them": 7, "ωB97M-V_charge_on_them_e": -0.22, "B3LYP-D4_bonds_to_the_centre_Å": {"sulfuryl O of SO₄": [2.404], "OH": [2.328], "H₂O": [2.44, 2.449, 2.467, 2.472, 2.528]}, "ωB97M-V_chemical_potential_less_that_with_no_outer_waters_kJ_per_mol": -28.8}], "the_first_cluster's_B3LYP-D4_atoms_Å": "Ca 0.000 0.000 0.000; O -1.102 -0.606 -2.049; S -1.451 0.121 -3.293; O -2.477 1.165 -2.953; O -2.032 -0.828 -4.276; O -0.244 0.771 -3.850; O -1.062 2.100 -0.739; O 1.750 -0.981 1.180; O 0.663 1.867 1.478; O -0.665 -2.439 0.021; O -1.712 -0.208 1.726; O 1.585 0.538 -1.787; H -1.729 2.020 -1.448; H -1.436 2.662 -0.028; H 2.421 -1.400 0.613; H -0.083 2.403 1.806; H 1.188 1.562 2.253; H -0.423 -2.800 0.905; H -1.643 -2.510 -0.091; H -2.082 -1.101 1.783; H -2.497 0.390 1.731; H 2.215 1.271 -1.721; H 1.059 0.706 -2.606; O -4.182 0.258 -0.925; H -3.535 0.607 -1.580; H -4.961 0.022 -1.484; O -4.753 1.400 -4.457; H -5.084 2.300 -4.321; H -3.901 1.364 -3.959; O -3.367 -2.342 -0.474; H -3.635 -1.390 -0.532; H -3.991 -2.751 0.145; O -4.008 -2.526 -3.235; H -3.763 -2.600 -2.287; H -3.308 -1.952 -3.619; O -3.886 1.450 1.479; H -4.129 1.082 0.590; H -4.659 1.326 2.049; O -0.318 -3.094 -4.442; H -0.918 -2.322 -4.390; H 0.110 -3.143 -3.560; O 0.532 -2.889 2.430; H 1.114 -3.661 2.482; H 1.088 -2.155 1.977; O -5.973 -0.557 -2.875; H -5.360 -1.308 -3.054; H -5.658 0.151 -3.484; O -1.837 3.268 1.658; H -2.663 2.732 1.692; H -2.110 4.190 1.778; O 3.378 -2.329 -0.953; H 2.550 -2.716 -1.321; H 3.895 -3.094 -0.658; O 2.406 0.550 3.136; H 2.223 -0.115 2.375; H 2.056 0.127 3.934; O 0.966 -3.364 -1.924; H 1.028 -4.326 -1.826; H 0.326 -3.074 -1.221"}], "run_times": ["a search by a learned potential (OrbMol-v2, with a cheap continuum), with single points by B3LYP-D4 in C-PCM water in PySCF (27 atoms): 477 s on 16 vCPUs (AMD EPYC).", "relaxation of the likeliest forms by B3LYP-D4 in C-PCM water, in PySCF, 2 runs (26 to 27 atoms): 1,118 to 1,470 s each on 16 vCPUs (AMD EPYC).", "a search by a learned potential (OrbMol-v2, with a cheap continuum), with single points and forces by B3LYP-D4 in C-PCM water in PySCF, 3 runs (26 to 27 atoms): 627 to 739 s each on 16 vCPUs (AMD EPYC).", "relaxation of the likeliest forms by B3LYP-D4 in C-PCM water, in PySCF (21 atoms): 467 s on 8 vCPUs (AMD EPYC).", "a search by a learned potential (OrbMol-v2, with a cheap continuum), with single points by B3LYP-D4 in C-PCM water in PySCF (3 atoms): 18 s on 8 vCPUs (AMD EPYC).", "relaxation of the likeliest forms by B3LYP-D4 in C-PCM water, in PySCF (3 atoms): 17 s on 4 vCPUs (AMD EPYC).", "vibrations by B3LYP-D4 in C-PCM water, in PySCF (3 atoms): 5 s on 4 vCPUs (AMD EPYC).", "def2-TZVPD single points in PySCF, in four functionals in SMD water, and in ωB97M-V also in C-PCM and a vacuum, 6 runs (3 to 24 atoms): 11 to 1,595 s each on 4 vCPUs (AMD EPYC).", "def2-TZVPD single points in PySCF, in four functionals in SMD water, and in ωB97M-V also in C-PCM and a vacuum, 4 runs (26 to 27 atoms): 497 to 830 s each on 8 vCPUs (AMD EPYC).", "vibrations by B3LYP-D4 in C-PCM water, in PySCF, 6 runs (20 to 27 atoms): 536 to 994 s each on 16 vCPUs (AMD EPYC).", "a search of outer waters by a learned potential (OrbMol-v2, with a cheap continuum), 4 runs (57 to 63 atoms): 830 to 1,297 s each on 32 vCPUs (AMD EPYC, Intel Xeon).", "relaxation with outer waters by B3LYP-D4 in C-PCM water, in PySCF, 3 runs (59 to 63 atoms): 780 to 1,922 s each on 32 vCPUs (AMD EPYC, Intel Xeon).", "def2-TZVPD single points in PySCF, in three functionals in SMD water, 4 runs (57 to 63 atoms): 981 to 1,813 s each on 32 vCPUs (AMD EPYC).", "relaxation with outer waters by B3LYP-D4 in C-PCM water, in PySCF (57 atoms): 1,548 s on 16 vCPUs (AMD EPYC).", "vibrations with outer waters by B3LYP-D4 in C-PCM water, in PySCF, 10 runs (57 to 63 atoms): 1,955 to 2,716 s each on 32 vCPUs (AMD EPYC, Intel Xeon)."]}